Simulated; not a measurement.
{"formula": "Ni3RuPt", "space_group": "P-1", "property": "Bader charges", "method": {"name": "r²SCAN, with Bader's analysis of the density", "program": "our DFT code", "known_error": "In our tests on over 100 crystals, our DFT code's and VASP's mean charges of an element differed by 0.01 e in the median, and by about 0.3 e at most, in perchlorates, where our DFT code's match a calculation with all the electrons."}, "notes": ["Sites are numbered by element in the order of the structure's list, and are given only where an element's atoms differ by 0.05 e or more.", "A Bader charge is not an oxidation state: in a salt it's usually smaller, and in an alloy it also counts how the atoms share the space.", "Our own script averages the atoms' charges, and gives any maximum of the density on a bond between two like atoms of a non-metal or metalloid to those atoms.", "Electrons between the atoms, as in an electride, count as an atom's unless the density has a maximum there.", "The values leave out spin–orbit coupling.", "The remaining notes are on the crystal's structure and ground state.", "The magnetic orders were compared without spin–orbit coupling, which is strong on Ru, and can change which is lowest.", "r²SCAN can give a metal moments that are too large, or that the real one lacks, and can choose the wrong order."], "values": {"mean_charges_e": {"Ni": 0.17, "Ru": 0.07, "Pt": -0.58}, "charges_of_unlike_sites_e": {"Ni1": 0.13, "Ni2": 0.17, "Ni3": 0.21}, "mean_basin_volumes_Å3": {"Ni": 10.4, "Ru": 13.9, "Pt": 16.4}}, "structure": {"cell": {"a": 4.459, "b": 4.53, "c": 6.837, "alpha": 109.34, "beta": 102.81, "gamma": 99.16}, "sites": [["Ni", "2i", 0.2379, 0.3963, 0.0511], ["Ni", "2i", 0.2419, 0.0043, 0.247], ["Ni", "2i", 0.2525, 0.5976, 0.4503], ["Ru", "2i", 0.2569, 0.8047, 0.8578], ["Pt", "2i", 0.2618, 0.2082, 0.6535]], "relaxed_in": "r²SCAN", "starting_structure": "a calculated one from the Alexandria database"}, "ground_state": {"method": "r²SCAN", "program": "our DFT code", "energy_above_hull_meV_per_atom": 104, "magnetic_order": "ferromagnetic"}, "run_times": {"this_property": ["Our DFT code, r²SCAN single point with Bader charges (10 atoms, 960 k-points, spin-polarised): 4.4 min on 16 vCPUs (Intel Xeon)."]}}